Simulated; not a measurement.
{"formula": "Ca4P6O19", "space_group": "P-1", "property": "point defect", "of": {"defect": "N on O's site", "site": ["O", "2i", 0.3902, 0.7255, 0.7181]}, "method": {"name": "HSE06 supercell at one k-point, with the atoms held where r²SCAN left them after a search in PBEsol, and corrected for its size", "program": "VASP 6.6.1, with our DFT code for the band gap and the permittivities, and pydefect 0.10.1 for the correction"}, "notes": ["Charges from +1 to −1 were calculated, in a supercell of 116 atoms whose images lie 11.3 Å apart. There, at one mean-value k-point, away from Γ, VASP relaxed eleven defect structures with PBEsol, and then, with r²SCAN, the best at each charge that the defect held. A relaxation stops, often at its first step in the second functional, once it is predicted to gain under 4 meV more in the first or 8 meV in the second, and that gain is counted. One that runs out of steps may have up to 50 meV left. The size correction (after Kumagai and Oba) uses a static permittivity of 6.1 to 10.7 by axis. Of three sites it is on the one that is lowest at a charge of −1, by 1.80 and 2.42 eV in PBEsol. Its other charges were started only there, and on another site its levels may differ. Of the 19 sites that O has, only three were calculated.", "The remaining notes are on the crystal's structure and ground state.", "The gap in r²SCAN is typically 20 to 30% too narrow, by our tests."], "caution": "Some of these results are doubtful; see the notes after them.", "structure": {"cell": {"a": 6.872, "b": 9.173, "c": 12.82, "alpha": 109.59, "beta": 99.91, "gamma": 91.63}, "sites": [["Ca", "2i", 0.0264, 0.1837, 0.1478], ["Ca", "2i", 0.0986, 0.6484, 0.3338], ["Ca", "2i", 0.1878, 0.0094, 0.6348], ["Ca", "2i", 0.3537, 0.8716, 0.1223], ["P", "2i", 0.125, 0.1875, 0.88], ["P", "2i", 0.2049, 0.6307, 0.6212], ["P", "2i", 0.2728, 0.0526, 0.3754], ["P", "2i", 0.2857, 0.4621, 0.0923], ["P", "2i", 0.3733, 0.3314, 0.5833], ["P", "2i", 0.465, 0.759, 0.8496], ["O", "2i", 0.0023, 0.1172, 0.9436], ["O", "2i", 0.0061, 0.7753, 0.2126], ["O", "2i", 0.0496, 0.5941, 0.6795], ["O", "2i", 0.1113, 0.0958, 0.2973], ["O", "2i", 0.1286, 0.4324, 0.1523], ["O", "2i", 0.1601, 0.7245, 0.5462], ["O", "2i", 0.1792, 0.9681, 0.4417], ["O", "2i", 0.2197, 0.2677, 0.6307], ["O", "2i", 0.2404, 0.35, 0.9652], ["O", "2i", 0.2891, 0.0892, 0.8369], ["O", "2i", 0.2887, 0.477, 0.5504], ["O", "2i", 0.3066, 0.8138, 0.9163], ["O", "2i", 0.3355, 0.6204, 0.0943], ["O", "2i", 0.3502, 0.1336, 0.1202], ["O", "2i", 0.3892, 0.2156, 0.4635], ["O", "2i", 0.3902, 0.7255, 0.7181], ["O", "2i", 0.4241, 0.6185, 0.3492], ["O", "2i", 0.4378, 0.9725, 0.3201], ["O", "2i", 0.4901, 0.4047, 0.1422]], "relaxed_in": "r²SCAN", "starting_structure": "a calculated one from the Materials Project"}, "values": {"stable_charges": null, "transition_levels": null}, "ground_state": {"method": "r²SCAN", "program": "our DFT code", "energy_above_hull_meV_per_atom": 1, "magnetic_order": "none"}, "notes_on_the_results": {"notes": ["VASP then ran HSE06 on three of the defect's structures and on the perfect cell, with the atoms held. Those are the states that were stable in r²SCAN or might become so, and the hybrid hasn't tested any other charge. The valence-band top is the perfect cell's highest level, moved by r²SCAN's step from its k-point to the true top, and the gap of 7.4 eV is HSE06's by our DFT code.", "Its levels in HSE06 aren't settled, since not every run finished soundly.", "Counting from the valence-band top, the study from r²SCAN's energies, in the same gap, has (+1/0) at 0.25 eV; (0/−1) at 1.91 eV.", "These further numbers aren't settled. By HSE06's own states, at 0 and −1, (0/−1) lies 1.75 eV above the valence-band top."], "on_the_method": {"known_error": "Only two deep acceptors' levels were checked, which were 0.06 and 0.13 eV deeper than measured."}}, "run_times": {"this_property": ["Our DFT code, r²SCAN single point (58 atoms, 18 k-points): 13 s on 16 vCPUs (AMD EPYC).", "Our DFT code, HSE06 single point with band energies (58 atoms, 12 k-points, bands at 1 k-point): 4.4 min on 32 vCPUs (AMD EPYC).", "Our DFT code, r²SCAN single point with band energies (58 atoms, 36 k-points, bands at 4 k-points): 26 s on 16 vCPUs (AMD EPYC).", "Our DFT code, r²SCAN DFPT Γ-point phonons, permittivity and Born charges with their ground state (58 atoms, 18 k-points, further k-points of its own for the field's response): 5.6 min on 16 vCPUs (AMD EPYC).", "pydefect, finite-size charge corrections, 11 runs: 2 to 3 s each on 4 vCPUs, summing to 28 s.", "Its runs, timed or not, include those on the perfect crystal, and the semilocal search for the defect's structures."]}}